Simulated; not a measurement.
{"material": "PtGe on ZnO(10-10)", "family": "contacts to zinc oxide and gallium oxide", "design": {"semiconductor": "ZnO", "face": "(10-10)", "contact": "PtGe"}, "name": "PtGe on ZnO(10-10)", "semiconductor": "ZnO", "semiconductor_face": "(10-10)", "contact": "PtGe", "contact_structure": "MnP type", "contact_space_group": "Pnma", "spin": "none, so any magnetic order is left out", "terminating_element": null, "segregated_element": null, "method": "Periodic cells of alternating semiconductor and contact, each with two interfaces and its own orientation of the contact, which takes the strain. The learned potential PET-MAD chose each cell's endings and arrangement. Our DFT code then relaxed all but the semiconductor's middle in r²SCAN (PAW, 480 eV). A barrier joins r²SCAN's Fermi level to the bulk's HSE06 band edges through the electrostatic potential in that middle, with spin–orbit coupling in the valence edge. It and the interface energy are means of the cell's two interfaces. The interface energy is against the bulk semiconductor and the strained contact, whose strain energy is the learned potential's, at the chemical potentials given, which are in the middle of any range that is left free, and against the pure element for any added atoms. That with no reservoir has each cell at the potentials that favour it least, of those that the two crystals allow. A relaxation has settled once its forces are under 0.12 eV/Å and the next step promises under 0.03 eV, or once they are under 0.35 eV/Å and two steps have gained under 0.03 eV.", "check_against_measurements": {"summary": "This method failed its comparison with measurements on such contacts. Against published electron barriers of 28 contacts on ZnO and β-Ga₂O₃, it was 0.57 eV off (root mean square), and 0.28 eV too low on average. The difference between two contacts was 0.75 eV off, which is worse than the 0.25 eV of predicting none, as it makes barriers vary with the metal far more than measured ones do. Compounds and interface energies are unchecked. That comparison came before the search was made to favour stoichiometric faces, and a rerun of most of its cases was still worse than predicting none. The calculated gaps of ZnO and β-Ga₂O₃ are only 2.50 and 4.19 eV, against a measured 3.35 (as quoted in Allen's thesis, University of Canterbury, 2008) and 4.88 (as quoted by Mock et al., Physical Review B 96, 245205, 2017), so hole barriers are probably too low. So these values are this method's, and aren't known to be a real contact's.", "properties": {}}, "notes": ["every interface is clean and at 0 K; the search lets the outer 3 to 4 Å of each crystal mix, which for a reactive metal can take up most or all of the contact, as that may be only 11 Å thick", "the search is short and can miss the lowest arrangement, and the barriers have no image lowering or band bending", "the k-mesh is shifted to leave out the zone's centre, so states at a band's very edge aren't sampled; a negative barrier means that the Fermi level lies in the band, and its size is rough", "VASP supplied the band edges' small steps from the k-mesh to the true extrema, and the spin–orbit shift", "in choosing the cells, any more or less O than a stoichiometric face has was priced at whichever end of the semiconductor's range of chemical potentials favours it least"], "caution": "Some of these results are doubtful; see the notes after them.", "electron_barrier_eV": -0.01, "hole_barrier_eV": 2.51, "hse06_band_gap_eV": 2.5, "interface_energy_J_per_m2": 1.16, "interface_energy_with_no_reservoir_J_per_m2": 1.27, "values_are": "means over the cells", "cells_without_a_result": 0, "barrier_standard_error_eV": 0.16, "barrier_standard_error_is": "from the 0.27 eV by which such a contact's cells usually scatter", "chemical_potentials_against_the_elements_eV": {"Zn": -1.64, "O": -1.64, "Pt": -0.47, "Ge": -0.47}, "cells": [{"contact_face": "(100)", "contact_strains_percent": [2.8, -3.5], "area_angstrom2": 67.7, "formula": "Ge32O64Pt30Zn64", "electron_barrier_eV": -0.08, "hole_barrier_eV": 2.58, "interface_energy_J_per_m2": 1.16, "k_mesh": [4, 2, 1], "largest_force_eV_per_angstrom": 0.105, "relaxation_settled": true, "thickest_mixed_layer_angstrom": 0.0, "contact_atoms": 62, "contact_atoms_over_3.6_angstrom_from_the_semiconductors": 42, "structure_from_the_learned_potential": {"lattice_angstrom": [[3.239, 5.226, 0.0], [-9.716, 5.226, 0.0], [5.126, -1.008, 37.959]], "species": ["Ge", "Ge", "Ge", "Pt", "Pt", "Pt", "Pt", "Pt", "Pt", "Ge", "Ge", "Ge", "Ge", "Zn", "Zn", "O", "Zn", "O", "O", "O", "Zn", "O", "O", "O", "Zn", "Zn", "Zn", "Zn", "O", "Zn", "Zn", "O", "O", "O", "Zn", "O", "Zn", "O", "O", "O", "O", "Zn", "Zn", "Zn", "Zn", "Zn", "O", "Zn", "O", "Zn", "O", "Zn", "O", "Zn", "O", "Zn", "O", "Zn", "O", "Zn", "O", "Zn", "O", "Zn", "O", "Zn", "O", "Zn", "O", "Zn", "O", "Zn", "O", "Zn", "O", "Zn", "O", "Zn", "O", "Zn", "O", "Zn", "O", "Zn", "O", "Zn", "O", "Zn", "O", "Zn", "O", "Zn", "O", "Zn", "O", "Zn", "O", "Zn", "O", "Zn", "O", "Zn", "O", "Zn", "O", "Zn", "O", "Zn", "O", "Zn", "Zn", "Zn", "Zn", "O", "O", "O", "O", "Zn", "O", "O", "Zn", "O", "O", "Zn", "Zn", "O", "Zn", "Zn", "Zn", "Zn", "O", "O", "O", "Zn", "Zn", "O", "O", "O", "O", "Zn", "Zn", "Ge", "Ge", "Ge", "Ge", "Pt", "Pt", "Pt", "Pt", "Pt", "Pt", "Ge", "Ge", "Ge", "Ge", "Ge", "Ge", "Pt", "Pt", "Pt", "Pt", "Pt", "Pt", "Ge", "Ge", "Ge", "Ge", "Ge", "Ge", "Pt", "Pt", "Pt", "Pt", "Pt", "Pt", "Ge", "Ge", "Ge", "Ge", "Ge", "Ge", "Pt", "Pt", "Pt", "Pt", "Pt", "Pt", "Ge", "Ge", "Ge"], "cartesian_positions_angstrom": [[-0.631, 5.575, -14.491], [-3.654, 7.336, -14.316], [-7.011, 9.157, -14.157], [0.276, 3.59, -13.363], [-5.854, 7.074, -13.158], [-5.748, 4.116, -13.176], [-3.177, 5.388, -12.654], [0.594, 6.373, -12.524], [0.082, 0.469, -12.447], [-4.781, 9.017, -12.133], [-1.824, 3.358, -12.09], [-1.606, 7.374, -12.03], [-7.967, 7.428, -11.948], [-4.919, 5.172, -10.682], [1.618, 5.245, -10.43], [-4.845, 3.002, -10.3], [-1.747, 5.354, -10.23], [-4.798, 8.634, -10.243], [1.696, 3.142, -10.277], [-1.609, 3.335, -10.19], [-8.217, 5.437, -10.11], [-6.422, 5.832, -9.453], [-3.429, 5.815, -9.353], [-0.023, 5.77, -9.35], [-6.354, 7.804, -9.314], [-3.275, 7.778, -9.306], [-3.206, 2.521, -9.285], [0.0, 2.638, -9.283], [-0.142, 0.666, -9.211], [-6.447, 5.219, -7.526], [-3.282, 5.196, -7.478], [-3.232, 8.464, -7.492], [-3.234, 3.212, -7.473], [-6.457, 8.442, -7.482], [-0.008, 5.214, -7.44], [0.015, 3.236, -7.445], [-6.51, 10.42, -7.374], [-8.071, 5.83, -6.57], [-1.655, 5.839, -6.565], [-4.876, 5.853, -6.542], [1.59, 5.854, -6.503], [-1.625, 7.819, -6.528], [-8.078, 7.808, -6.527], [-1.614, 2.607, -6.509], [-4.836, 7.831, -6.514], [-1.622, 5.238, -4.665], [-1.618, 3.258, -4.669], [1.615, 5.217, -4.632], [1.623, 3.238, -4.683], [-4.86, 5.228, -4.658], [-4.858, 3.246, -4.684], [-8.091, 5.236, -4.665], [-4.857, 8.481, -4.676], [-3.239, 2.62, -3.74], [0.0, 5.866, -3.74], [0.0, 2.62, -3.74], [0.0, 0.64, -3.74], [-3.239, 7.846, -3.74], [-3.239, 5.866, -3.74], [-6.478, 7.846, -3.74], [-6.478, 5.866, -3.74], [0.0, 5.233, -1.87], [0.0, 3.253, -1.87], [0.0, 0.008, -1.87], [-6.478, 8.479, -1.87], [-3.239, 5.233, -1.87], [-3.239, 3.253, -1.87], [-6.478, 5.233, -1.87], [-3.239, 8.479, -1.87], [-1.619, 2.62, -0.935], [1.619, 5.866, -0.935], [1.619, 2.62, -0.935], [-8.097, 5.866, -0.935], [-4.858, 2.62, -0.935], [-1.619, 5.866, -0.935], [-4.858, 7.846, -0.935], [-4.858, 5.866, -0.935], [1.619, 5.233, 0.935], [1.619, 3.253, 0.935], [-8.097, 5.233, 0.935], [-4.858, 8.479, 0.935], [-1.619, 5.233, 0.935], [-1.619, 3.253, 0.935], [-4.858, 5.233, 0.935], [-4.858, 3.253, 0.935], [0.0, 2.62, 1.87], [0.0, 0.64, 1.87], [-6.478, 7.846, 1.87], [-6.478, 5.866, 1.87], [-3.239, 2.62, 1.87], [0.0, 5.866, 1.87], [-3.239, 7.846, 1.87], [-3.239, 5.866, 1.87], [0.0, 0.008, 3.74], [-6.478, 8.479, 3.74], [-6.478, 5.233, 3.74], [-3.239, 8.479, 3.74], [0.0, 5.233, 3.74], [0.0, 3.253, 3.74], [-3.239, 5.233, 3.74], [-3.239, 3.253, 3.74], [1.622, 2.611, 4.648], [-8.099, 5.855, 4.689], [-4.863, 7.854, 4.665], [-4.86, 5.874, 4.673], [-1.618, 2.629, 4.667], [1.619, 5.873, 4.67], [-4.853, 2.606, 4.635], [-1.622, 5.853, 4.686], [1.608, 5.225, 6.509], [-1.624, 5.205, 6.535], [-4.885, 5.226, 6.514], [-8.11, 5.213, 6.538], [-4.824, 3.249, 6.505], [1.645, 3.248, 6.523], [-4.871, 8.457, 6.569], [-1.594, 3.227, 6.568], [-3.202, 7.806, 7.368], [-0.006, 5.859, 7.466], [-3.258, 5.831, 7.473], [-3.236, 2.613, 7.465], [-6.494, 5.866, 7.48], [-0.02, 0.605, 7.492], [0.051, 2.588, 7.449], [-6.502, 7.848, 7.509], [-3.05, 8.483, 9.213], [0.069, 5.21, 9.29], [-3.352, 5.184, 9.306], [-6.477, 5.235, 9.314], [3.126, 5.191, 9.325], [0.23, 3.242, 9.303], [-3.234, 3.217, 9.373], [-6.508, 8.434, 9.437], [-4.717, 8.061, 10.087], [-1.463, 2.873, 10.151], [-1.661, 5.595, 10.237], [-4.911, 5.997, 10.238], [1.586, 6.04, 10.244], [-8.173, 5.653, 10.305], [-1.579, 7.786, 10.402], [-8.021, 7.814, 10.645], [-8.233, 4.842, 12.053], [-1.552, 5.01, 12.072], [-4.93, 6.47, 12.108], [-1.715, 1.206, 12.128], [-3.254, 8.316, 12.381], [-0.725, 7.203, 12.759], [-0.03, 3.122, 12.541], [2.479, 4.49, 13.203], [-7.166, 6.825, 13.129], [-3.693, 4.796, 13.378], [-6.056, 4.737, 14.276], [0.383, 1.242, 14.319], [-2.674, 2.961, 14.636], [-6.094, 8.169, 14.97], [0.483, 4.59, 14.897], [-2.654, 6.75, 14.467], [-3.838, 8.38, 15.952], [2.756, 4.95, 16.187], [-0.679, 6.54, 16.015], [-7.332, 6.095, 16.094], [-0.727, 2.644, 16.074], [-4.284, 4.251, 16.196], [-5.014, 6.417, 17.089], [1.504, 2.939, 17.196], [-1.934, 4.647, 17.103], [-8.281, 4.653, 17.915], [-1.894, 1.145, 17.848], [-5.168, 2.836, 17.937], [-4.207, 7.818, 18.99], [2.365, 4.377, 19.05], [-0.944, 6.055, 18.988], [-6.986, 6.666, 18.98], [-0.627, 3.157, 18.916], [-3.782, 4.908, 19.017], [-6.057, 4.628, 20.077], [0.416, 1.156, 20.037], [-2.879, 2.841, 20.04], [-6.038, 8.071, 20.857], [0.353, 4.58, 20.769], [-2.848, 6.293, 20.865], [-3.684, 8.398, 21.829], [2.633, 4.899, 21.886], [-0.525, 6.628, 21.88], [-7.392, 6.165, 21.932], [-0.906, 2.595, 21.788], [-4.02, 4.28, 21.989], [-5.199, 6.119, 23.11], [1.351, 2.963, 23.08], [-1.774, 4.608, 23.014]]}, "structure_relaxed_in_r2scan": {"lattice_angstrom": [[3.239, 5.226, 0.0], [-9.716, 5.226, 0.0], [5.182, -1.011, 37.901]], "species": ["Ge", "Ge", "Ge", "Pt", "Pt", "Pt", "Pt", "Pt", "Pt", "Ge", "Ge", "Ge", "Ge", "Zn", "Zn", "O", "Zn", "O", "O", "O", "Zn", "O", "O", "O", "Zn", "Zn", "Zn", "Zn", "O", "Zn", "Zn", "O", "O", "O", "Zn", "O", "Zn", "O", "O", "O", "O", "Zn", "Zn", "Zn", "Zn", "Zn", "O", "Zn", "O", "Zn", "O", "Zn", "O", "Zn", "O", "Zn", "O", "Zn", "O", "Zn", "O", "Zn", "O", "Zn", "O", "Zn", "O", "Zn", "O", "Zn", "O", "Zn", "O", "Zn", "O", "Zn", "O", "Zn", "O", "Zn", "O", "Zn", "O", "Zn", "O", "Zn", "O", "Zn", "O", "Zn", "O", "Zn", "O", "Zn", "O", "Zn", "O", "Zn", "O", "Zn", "O", "Zn", "O", "Zn", "O", "Zn", "O", "Zn", "O", "Zn", "Zn", "Zn", "Zn", "O", "O", "O", "O", "Zn", "O", "O", "Zn", "O", "O", "Zn", "Zn", "O", "Zn", "Zn", "Zn", "Zn", "O", "O", "O", "Zn", "Zn", "O", "O", "O", "O", "Zn", "Zn", "Ge", "Ge", "Ge", "Ge", "Pt", "Pt", "Pt", "Pt", "Pt", "Pt", "Ge", "Ge", "Ge", "Ge", "Ge", "Ge", "Pt", "Pt", "Pt", "Pt", "Pt", "Pt", "Ge", "Ge", "Ge", "Ge", "Ge", "Ge", "Pt", "Pt", "Pt", "Pt", "Pt", "Pt", "Ge", "Ge", "Ge", "Ge", "Ge", "Ge", "Pt", "Pt", "Pt", "Pt", "Pt", "Pt", "Ge", "Ge", "Ge"], "cartesian_positions_angstrom": [[-0.669, 5.581, -14.478], [-3.677, 7.341, -14.333], [-7.047, 9.17, -14.123], [0.265, 3.607, -13.366], [-5.822, 7.067, -13.06], [-5.744, 4.183, -13.13], [-3.118, 5.436, -12.656], [0.6, 6.401, -12.53], [0.19, 0.484, -12.461], [-4.749, 9.007, -12.1], [-1.834, 3.387, -12.073], [-1.577, 7.439, -12.039], [-7.949, 7.522, -11.928], [-4.924, 5.233, -10.725], [1.643, 5.3, -10.462], [-4.822, 3.032, -10.284], [-1.768, 5.421, -10.256], [-4.788, 8.699, -10.204], [1.707, 3.217, -10.242], [-1.599, 3.412, -10.172], [-8.238, 5.504, -10.151], [-6.438, 5.871, -9.444], [-3.453, 5.861, -9.339], [-0.027, 5.806, -9.36], [-6.34, 7.837, -9.326], [-3.257, 7.82, -9.319], [-3.18, 2.554, -9.3], [0.007, 2.697, -9.293], [-0.153, 0.728, -9.192], [-6.449, 5.244, -7.553], [-3.288, 5.215, -7.5], [-3.227, 8.49, -7.479], [-3.23, 3.233, -7.464], [-6.453, 8.465, -7.47], [-0.005, 5.247, -7.472], [0.019, 3.272, -7.428], [-6.512, 10.443, -7.395], [-8.072, 5.846, -6.564], [-1.656, 5.854, -6.564], [-4.88, 5.867, -6.535], [1.587, 5.872, -6.495], [-1.621, 7.833, -6.539], [-8.076, 7.823, -6.538], [-1.607, 2.623, -6.517], [-4.831, 7.844, -6.524], [-1.622, 5.243, -4.684], [-1.618, 3.265, -4.657], [1.614, 5.219, -4.647], [1.624, 3.241, -4.672], [-4.861, 5.23, -4.674], [-4.858, 3.248, -4.674], [-8.089, 5.24, -4.681], [-4.857, 8.485, -4.666], [-3.239, 2.62, -3.74], [0.0, 5.866, -3.74], [0.0, 2.62, -3.74], [0.0, 0.64, -3.74], [-3.239, 7.846, -3.74], [-3.239, 5.866, -3.74], [-6.478, 7.846, -3.74], [-6.478, 5.866, -3.74], [0.0, 5.233, -1.87], [0.0, 3.253, -1.87], [0.0, 0.008, -1.87], [-6.478, 8.479, -1.87], [-3.239, 5.233, -1.87], [-3.239, 3.253, -1.87], [-6.478, 5.233, -1.87], [-3.239, 8.479, -1.87], [-1.619, 2.62, -0.935], [1.619, 5.866, -0.935], [1.619, 2.62, -0.935], [-8.097, 5.866, -0.935], [-4.858, 2.62, -0.935], [-1.619, 5.866, -0.935], [-4.858, 7.846, -0.935], [-4.858, 5.866, -0.935], [1.619, 5.233, 0.935], [1.619, 3.253, 0.935], [-8.097, 5.233, 0.935], [-4.858, 8.479, 0.935], [-1.619, 5.233, 0.935], [-1.619, 3.253, 0.935], [-4.858, 5.233, 0.935], [-4.858, 3.253, 0.935], [0.0, 2.62, 1.87], [0.0, 0.64, 1.87], [-6.478, 7.846, 1.87], [-6.478, 5.866, 1.87], [-3.239, 2.62, 1.87], [0.0, 5.866, 1.87], [-3.239, 7.846, 1.87], [-3.239, 5.866, 1.87], [0.0, 0.008, 3.74], [-6.478, 8.479, 3.74], [-6.478, 5.233, 3.74], [-3.239, 8.479, 3.74], [0.0, 5.233, 3.74], [0.0, 3.253, 3.74], [-3.239, 5.233, 3.74], [-3.239, 3.253, 3.74], [1.623, 2.61, 4.662], [-8.099, 5.854, 4.68], [-4.865, 7.853, 4.679], [-4.861, 5.874, 4.664], [-1.619, 2.631, 4.686], [1.618, 5.876, 4.661], [-4.851, 2.603, 4.647], [-1.622, 5.849, 4.68], [1.604, 5.229, 6.516], [-1.625, 5.206, 6.549], [-4.89, 5.225, 6.521], [-8.112, 5.216, 6.547], [-4.817, 3.249, 6.5], [1.643, 3.252, 6.519], [-4.873, 8.461, 6.563], [-1.594, 3.229, 6.574], [-3.2, 7.805, 7.375], [-0.008, 5.873, 7.457], [-3.265, 5.832, 7.463], [-3.236, 2.625, 7.505], [-6.498, 5.88, 7.466], [-0.024, 0.609, 7.482], [0.054, 2.591, 7.476], [-6.505, 7.858, 7.531], [-3.043, 8.508, 9.184], [0.06, 5.234, 9.306], [-3.361, 5.187, 9.32], [-6.49, 5.253, 9.321], [3.108, 5.196, 9.337], [0.247, 3.268, 9.298], [-3.226, 3.221, 9.396], [-6.5, 8.439, 9.437], [-4.698, 8.086, 10.111], [-1.437, 2.906, 10.207], [-1.669, 5.625, 10.21], [-4.917, 6.011, 10.22], [1.58, 6.076, 10.221], [-8.185, 5.667, 10.273], [-1.604, 7.8, 10.425], [-8.025, 7.829, 10.689], [-8.255, 4.898, 12.046], [-1.569, 5.07, 12.069], [-4.967, 6.462, 12.091], [-1.738, 1.199, 12.12], [-3.333, 8.344, 12.362], [-0.735, 7.252, 12.758], [-0.079, 3.165, 12.565], [2.49, 4.499, 13.145], [-7.191, 6.868, 13.086], [-3.688, 4.851, 13.385], [-6.047, 4.736, 14.252], [0.372, 1.269, 14.324], [-2.669, 2.998, 14.645], [-6.081, 8.189, 14.95], [0.46, 4.619, 14.859], [-2.67, 6.778, 14.477], [-3.827, 8.415, 15.95], [2.736, 4.973, 16.133], [-0.696, 6.57, 15.996], [-7.265, 6.111, 16.043], [-0.729, 2.675, 16.1], [-4.263, 4.321, 16.182], [-5.0, 6.474, 17.114], [1.516, 2.943, 17.162], [-1.924, 4.667, 17.101], [-8.281, 4.686, 17.87], [-1.871, 1.193, 17.838], [-5.16, 2.876, 17.898], [-4.179, 7.857, 18.997], [2.364, 4.412, 18.961], [-0.93, 6.089, 18.938], [-6.985, 6.699, 18.959], [-0.605, 3.189, 18.956], [-3.772, 4.94, 18.963], [-6.03, 4.662, 20.06], [0.419, 1.178, 20.013], [-2.869, 2.88, 20.033], [-6.015, 8.087, 20.806], [0.37, 4.643, 20.753], [-2.848, 6.291, 20.814], [-3.661, 8.389, 21.782], [2.676, 4.907, 21.801], [-0.562, 6.682, 21.88], [-7.342, 6.167, 21.885], [-0.89, 2.633, 21.801], [-4.004, 4.316, 21.975], [-5.226, 6.112, 23.147], [1.389, 2.97, 23.026], [-1.752, 4.662, 22.995]]}}, {"contact_face": "(100)", "contact_strains_percent": [5.8, -6.2], "area_angstrom2": 67.7, "formula": "Ge26O64Pt24Zn64", "electron_barrier_eV": 0.07, "hole_barrier_eV": 2.43, "interface_energy_J_per_m2": 1.12, "k_mesh": [4, 4, 1], "largest_force_eV_per_angstrom": 0.09, "relaxation_settled": true, "thickest_mixed_layer_angstrom": 0.0, "contact_atoms": 50, "contact_atoms_over_3.6_angstrom_from_the_semiconductors": 30, "structure_from_the_learned_potential": {"lattice_angstrom": [[6.478, 0.0, 0.0], [0.0, 10.451, 0.0], [-3.428, -4.486, 35.016]], "species": ["Ge", "Ge", "Ge", "Pt", "Pt", "Pt", "Pt", "Pt", "Pt", "Ge", "Ge", "Ge", "Ge", "Zn", "Zn", "O", "O", "O", "Zn", "O", "Zn", "O", "O", "O", "Zn", "Zn", "Zn", "O", "Zn", "Zn", "Zn", "Zn", "O", "O", "O", "O", "Zn", "O", "O", "O", "O", "Zn", "Zn", "Zn", "Zn", "Zn", "O", "Zn", "O", "Zn", "O", "Zn", "O", "Zn", "O", "Zn", "O", "Zn", "O", "Zn", "O", "Zn", "O", "Zn", "O", "Zn", "O", "Zn", "O", "Zn", "O", "Zn", "O", "Zn", "O", "Zn", "O", "Zn", "O", "Zn", "O", "Zn", "O", "Zn", "O", "Zn", "O", "Zn", "O", "Zn", "O", "Zn", "O", "Zn", "O", "Zn", "O", "Zn", "O", "Zn", "O", "Zn", "O", "Zn", "O", "Zn", "O", "Zn", "O", "Zn", "Zn", "Zn", "Zn", "O", "O", "O", "O", "Zn", "O", "O", "O", "O", "Zn", "Zn", "Zn", "Zn", "O", "Zn", "Zn", "Zn", "O", "O", "O", "Zn", "O", "O", "Zn", "O", "O", "Zn", "Zn", "Ge", "Ge", "Ge", "Ge", "Pt", "Pt", "Pt", "Pt", "Pt", "Pt", "Ge", "Ge", "Ge", "Ge", "Ge", "Ge", "Pt", "Pt", "Pt", "Pt", "Pt", "Pt", "Ge", "Ge", "Ge", "Ge", "Ge", "Ge", "Pt", "Pt", "Pt", "Pt", "Pt", "Pt", "Ge", "Ge", "Ge"], "cartesian_positions_angstrom": [[2.828, 9.251, -14.346], [2.756, 5.592, -14.659], [2.749, 1.964, -14.331], [3.929, 3.886, -13.26], [0.507, 9.113, -13.375], [0.767, 1.432, -12.757], [0.04, 5.399, -12.592], [3.958, 6.698, -12.763], [3.334, 0.251, -12.408], [1.661, 3.589, -12.126], [1.652, 7.366, -12.066], [4.888, 8.81, -12.067], [5.009, 2.129, -11.982], [4.788, 5.223, -10.614], [1.54, 10.454, -10.532], [4.925, 3.06, -10.286], [1.633, 8.289, -10.344], [1.692, 3.373, -10.22], [1.464, 5.393, -10.191], [4.919, 8.604, -10.17], [4.722, 0.176, -10.11], [3.231, 5.805, -9.43], [0.008, 0.589, -9.371], [6.285, 5.846, -9.305], [0.101, 2.57, -9.303], [3.251, 2.6, -9.287], [3.292, 7.782, -9.337], [3.044, 0.633, -9.256], [0.002, 7.806, -9.276], [3.247, 5.226, -7.508], [0.012, 10.442, -7.462], [6.432, 5.2, -7.443], [0.021, 3.218, -7.475], [3.246, 8.432, -7.498], [3.258, 3.246, -7.462], [0.016, 8.463, -7.456], [3.194, 10.414, -7.41], [1.611, 5.832, -6.577], [4.849, 0.611, -6.562], [4.829, 5.855, -6.531], [1.595, 0.634, -6.509], [4.872, 2.592, -6.527], [1.641, 2.612, -6.51], [4.864, 7.832, -6.52], [1.632, 7.809, -6.526], [4.859, 0.01, -4.663], [4.858, 8.48, -4.677], [4.854, 5.226, -4.652], [4.861, 3.244, -4.682], [1.616, -0.004, -4.639], [1.623, 8.467, -4.683], [1.621, 5.239, -4.672], [1.621, 3.259, -4.669], [3.239, 7.846, -3.74], [3.239, 5.866, -3.74], [3.239, 2.62, -3.74], [3.239, 0.64, -3.74], [6.478, 7.846, -3.74], [6.478, 5.866, -3.74], [6.478, 2.62, -3.74], [6.478, 0.64, -3.74], [6.478, 0.008, -1.87], [6.478, 8.479, -1.87], [6.478, 5.233, -1.87], [6.478, 3.253, -1.87], [3.239, 0.008, -1.87], [3.239, 8.479, -1.87], [3.239, 5.233, -1.87], [3.239, 3.253, -1.87], [4.858, 7.846, -0.935], [4.858, 5.866, -0.935], [4.858, 2.62, -0.935], [4.858, 0.64, -0.935], [1.619, 7.846, -0.935], [1.619, 5.866, -0.935], [1.619, 2.62, -0.935], [1.619, 0.64, -0.935], [1.619, 0.008, 0.935], [1.619, 8.479, 0.935], [1.619, 5.233, 0.935], [1.619, 3.253, 0.935], [4.858, 0.008, 0.935], [4.858, 8.479, 0.935], [4.858, 5.233, 0.935], [4.858, 3.253, 0.935], [6.478, 7.846, 1.87], [6.478, 5.866, 1.87], [6.478, 2.62, 1.87], [6.478, 0.64, 1.87], [3.239, 7.846, 1.87], [3.239, 5.866, 1.87], [3.239, 2.62, 1.87], [3.239, 0.64, 1.87], [3.239, 0.008, 3.74], [3.239, 8.479, 3.74], [3.239, 5.233, 3.74], [3.239, 3.253, 3.74], [6.478, 0.008, 3.74], [6.478, 8.479, 3.74], [6.478, 5.233, 3.74], [6.478, 3.253, 3.74], [1.616, 7.839, 4.641], [1.622, 5.858, 4.676], [1.62, 2.627, 4.678], [1.62, 0.647, 4.675], [4.86, 7.852, 4.662], [4.859, 5.872, 4.667], [4.856, 2.615, 4.656], [4.86, 0.634, 4.682], [1.63, 5.196, 6.512], [4.872, 5.222, 6.504], [1.635, 10.459, 6.521], [4.868, 10.437, 6.528], [1.592, 8.48, 6.508], [4.838, 3.244, 6.539], [4.854, 8.457, 6.557], [1.612, 3.22, 6.59], [3.197, 7.818, 7.404], [0.018, 5.854, 7.445], [3.256, 0.638, 7.474], [3.25, 5.833, 7.459], [0.012, 0.613, 7.488], [0.013, 7.836, 7.467], [6.433, 2.596, 7.472], [3.255, 2.616, 7.513], [0.015, 5.189, 9.258], [3.058, 8.496, 9.243], [3.308, 5.154, 9.275], [3.262, 10.461, 9.304], [0.066, 10.409, 9.311], [0.001, 8.429, 9.375], [6.294, 3.228, 9.349], [3.257, 3.183, 9.44], [4.714, 8.015, 10.116], [4.91, 5.974, 10.138], [1.668, 0.748, 10.226], [1.49, 2.757, 10.202], [1.67, 5.71, 10.27], [4.918, 0.458, 10.346], [1.57, 7.861, 10.518], [4.795, 2.669, 10.706], [4.992, 9.948, 12.02], [4.884, 6.178, 12.017], [1.692, 4.72, 11.94], [1.618, 0.856, 12.129], [3.338, 8.053, 12.44], [0.741, 9.155, 12.752], [0.154, 2.794, 12.711], [3.958, 4.13, 12.9], [3.828, 1.17, 13.346], [0.47, 6.342, 13.306], [2.381, 2.885, 14.414], [2.646, 9.708, 14.454], [2.786, 6.283, 14.16], [5.859, 4.514, 14.716], [5.921, 1.279, 14.624], [6.075, 8.103, 14.875], [0.659, 10.083, 15.982], [0.676, 2.889, 16.203], [0.955, 6.228, 16.11], [3.194, 1.216, 16.22], [3.572, 4.738, 15.954], [3.77, 7.921, 15.833], [4.79, 9.907, 17.034], [4.836, 2.844, 17.176], [5.092, 6.36, 17.228], [1.458, 1.137, 18.004], [1.824, 4.636, 17.868], [1.77, 8.177, 17.523], [0.124, 9.648, 18.824], [0.292, 3.08, 19.102], [0.427, 6.493, 18.97], [3.789, 1.165, 19.036], [4.169, 4.643, 18.799], [3.985, 8.251, 18.924], [2.536, 9.822, 20.248], [2.456, 2.713, 20.511], [2.705, 6.435, 20.079]]}, "structure_relaxed_in_r2scan": {"lattice_angstrom": [[6.478, 0.0, 0.0], [0.0, 10.451, 0.0], [-3.362, -4.501, 35.077]], "species": ["Ge", "Ge", "Ge", "Pt", "Pt", "Pt", "Pt", "Pt", "Pt", "Ge", "Ge", "Ge", "Ge", "Zn", "Zn", "O", "O", "O", "Zn", "O", "Zn", "O", "O", "O", "Zn", "Zn", "Zn", "O", "Zn", "Zn", "Zn", "Zn", "O", "O", "O", "O", "Zn", "O", "O", "O", "O", "Zn", "Zn", "Zn", "Zn", "Zn", "O", "Zn", "O", "Zn", "O", "Zn", "O", "Zn", "O", "Zn", "O", "Zn", "O", "Zn", "O", "Zn", "O", "Zn", "O", "Zn", "O", "Zn", "O", "Zn", "O", "Zn", "O", "Zn", "O", "Zn", "O", "Zn", "O", "Zn", "O", "Zn", "O", "Zn", "O", "Zn", "O", "Zn", "O", "Zn", "O", "Zn", "O", "Zn", "O", "Zn", "O", "Zn", "O", "Zn", "O", "Zn", "O", "Zn", "O", "Zn", "O", "Zn", "O", "Zn", "Zn", "Zn", "Zn", "O", "O", "O", "O", "Zn", "O", "O", "O", "O", "Zn", "Zn", "Zn", "Zn", "O", "Zn", "Zn", "Zn", "O", "O", "O", "Zn", "O", "O", "Zn", "O", "O", "Zn", "Zn", "Ge", "Ge", "Ge", "Ge", "Pt", "Pt", "Pt", "Pt", "Pt", "Pt", "Ge", "Ge", "Ge", "Ge", "Ge", "Ge", "Pt", "Pt", "Pt", "Pt", "Pt", "Pt", "Ge", "Ge", "Ge", "Ge", "Ge", "Ge", "Pt", "Pt", "Pt", "Pt", "Pt", "Pt", "Ge", "Ge", "Ge"], "cartesian_positions_angstrom": [[2.732, 9.244, -14.311], [2.684, 5.666, -14.627], [2.737, 1.93, -14.355], [3.907, 3.834, -13.335], [0.368, 9.085, -13.354], [0.777, 1.357, -12.726], [0.028, 5.368, -12.602], [3.925, 6.621, -12.708], [3.455, 0.247, -12.451], [1.65, 3.544, -12.164], [1.606, 7.403, -12.061], [4.847, 8.724, -12.009], [5.051, 2.198, -11.974], [4.815, 5.286, -10.585], [1.584, 10.502, -10.57], [4.955, 3.16, -10.278], [1.644, 8.365, -10.33], [1.711, 3.426, -10.236], [1.453, 5.429, -10.26], [4.913, 8.651, -10.116], [4.732, 0.228, -10.155], [3.211, 5.84, -9.418], [0.015, 0.625, -9.371], [6.305, 5.895, -9.276], [0.133, 2.601, -9.331], [3.275, 2.646, -9.325], [3.28, 7.813, -9.342], [3.054, 0.684, -9.249], [0.027, 7.854, -9.281], [3.243, 5.247, -7.528], [0.017, 10.47, -7.492], [6.436, 5.215, -7.453], [0.031, 3.234, -7.477], [3.243, 8.454, -7.481], [3.265, 3.268, -7.467], [0.021, 8.491, -7.438], [3.195, 10.438, -7.437], [1.613, 5.846, -6.562], [4.852, 0.626, -6.558], [4.827, 5.867, -6.524], [1.598, 0.647, -6.502], [4.878, 2.606, -6.547], [1.652, 2.623, -6.528], [4.867, 7.845, -6.532], [1.633, 7.822, -6.528], [4.86, 0.013, -4.68], [4.858, 8.483, -4.667], [4.854, 5.226, -4.666], [4.861, 3.244, -4.678], [1.616, -0.002, -4.654], [1.622, 8.47, -4.668], [1.622, 5.239, -4.682], [1.622, 3.259, -4.664], [3.239, 7.846, -3.74], [3.239, 5.866, -3.74], [3.239, 2.62, -3.74], [3.239, 0.64, -3.74], [6.478, 7.846, -3.74], [6.478, 5.866, -3.74], [6.478, 2.62, -3.74], [6.478, 0.64, -3.74], [6.478, 0.008, -1.87], [6.478, 8.479, -1.87], [6.478, 5.233, -1.87], [6.478, 3.253, -1.87], [3.239, 0.008, -1.87], [3.239, 8.479, -1.87], [3.239, 5.233, -1.87], [3.239, 3.253, -1.87], [4.858, 7.846, -0.935], [4.858, 5.866, -0.935], [4.858, 2.62, -0.935], [4.858, 0.64, -0.935], [1.619, 7.846, -0.935], [1.619, 5.866, -0.935], [1.619, 2.62, -0.935], [1.619, 0.64, -0.935], [1.619, 0.008, 0.935], [1.619, 8.479, 0.935], [1.619, 5.233, 0.935], [1.619, 3.253, 0.935], [4.858, 0.008, 0.935], [4.858, 8.479, 0.935], [4.858, 5.233, 0.935], [4.858, 3.253, 0.935], [6.478, 7.846, 1.87], [6.478, 5.866, 1.87], [6.478, 2.62, 1.87], [6.478, 0.64, 1.87], [3.239, 7.846, 1.87], [3.239, 5.866, 1.87], [3.239, 2.62, 1.87], [3.239, 0.64, 1.87], [3.239, 0.008, 3.74], [3.239, 8.479, 3.74], [3.239, 5.233, 3.74], [3.239, 3.253, 3.74], [6.478, 0.008, 3.74], [6.478, 8.479, 3.74], [6.478, 5.233, 3.74], [6.478, 3.253, 3.74], [1.617, 7.837, 4.652], [1.622, 5.858, 4.664], [1.621, 2.624, 4.682], [1.622, 0.646, 4.662], [4.86, 7.85, 4.677], [4.859, 5.869, 4.665], [4.855, 2.614, 4.67], [4.861, 0.633, 4.674], [1.635, 5.202, 6.519], [4.873, 5.226, 6.526], [1.651, 10.458, 6.524], [4.879, 10.439, 6.538], [1.603, 8.482, 6.501], [4.836, 3.249, 6.531], [4.86, 8.46, 6.554], [1.613, 3.227, 6.565], [3.203, 7.824, 7.435], [0.026, 5.865, 7.436], [3.267, 0.646, 7.46], [3.246, 5.84, 7.463], [0.028, 0.622, 7.466], [0.023, 7.845, 7.486], [6.441, 2.603, 7.476], [3.245, 2.624, 7.527], [0.046, 5.229, 9.28], [3.086, 8.524, 9.248], [3.285, 5.166, 9.307], [3.284, 10.489, 9.318], [0.125, 10.419, 9.306], [0.038, 8.446, 9.363], [6.332, 3.269, 9.312], [3.224, 3.203, 9.415], [4.758, 8.045, 10.161], [4.909, 6.015, 10.087], [1.697, 0.791, 10.217], [1.484, 2.799, 10.298], [1.669, 5.757, 10.313], [4.964, 0.554, 10.275], [1.639, 7.869, 10.55], [4.854, 2.677, 10.628], [5.044, 10.023, 11.943], [4.816, 6.036, 11.97], [1.638, 4.792, 12.046], [1.591, 0.834, 12.133], [3.523, 8.041, 12.489], [0.738, 9.105, 12.676], [0.146, 2.743, 12.758], [3.934, 3.94, 12.7], [3.792, 1.068, 13.353], [0.293, 6.402, 13.35], [2.459, 2.914, 14.431], [2.597, 9.645, 14.395], [2.663, 6.517, 14.261], [5.734, 4.524, 14.652], [5.85, 1.252, 14.78], [5.938, 8.126, 14.98], [0.745, 10.021, 15.987], [0.671, 2.989, 16.126], [0.894, 6.299, 16.124], [3.35, 1.181, 16.16], [3.502, 4.844, 15.888], [3.607, 8.094, 16.134], [4.845, 9.934, 17.233], [4.838, 2.952, 17.112], [5.02, 6.346, 17.238], [1.52, 1.211, 17.912], [1.822, 4.613, 17.836], [1.712, 8.118, 17.79], [0.198, 9.781, 18.878], [0.252, 3.11, 19.128], [0.37, 6.345, 18.978], [3.851, 1.32, 18.994], [4.132, 4.6, 18.879], [4.018, 8.205, 19.087], [2.636, 9.93, 20.254], [2.406, 2.71, 20.509], [2.688, 6.362, 20.122]]}}, {"contact_face": "(010)", "contact_strains_percent": [1.8, -5.9], "area_angstrom2": 67.7, "formula": "Ge29O64Pt31Zn64", "electron_barrier_eV": -0.03, "hole_barrier_eV": 2.53, "interface_energy_J_per_m2": 1.19, "k_mesh": [4, 2, 1], "largest_force_eV_per_angstrom": 0.094, "relaxation_settled": true, "thickest_mixed_layer_angstrom": 0.0, "contact_atoms": 60, "contact_atoms_over_3.6_angstrom_from_the_semiconductors": 44, "structure_from_the_learned_potential": {"lattice_angstrom": [[3.239, 5.226, 0.0], [-9.716, 5.226, 0.0], [-3.177, -1.217, 37.568]], "species": ["Pt", "Ge", "Ge", "Ge", "Pt", "Ge", "Pt", "Pt", "Pt", "Pt", "Pt", "Ge", "Ge", "Ge", "Pt", "O", "Zn", "O", "Zn", "Zn", "Zn", "O", "O", "O", "Zn", "Zn", "O", "O", "O", "Zn", "Zn", "O", "O", "Zn", "Zn", "Zn", "O", "Zn", "O", "O", "O", "O", "O", "Zn", "Zn", "Zn", "Zn", "Zn", "O", "Zn", "O", "Zn", "O", "Zn", "O", "Zn", "O", "Zn", "O", "Zn", "O", "Zn", "O", "Zn", "O", "Zn", "O", "Zn", "O", "Zn", "O", "Zn", "O", "Zn", "O", "Zn", "O", "Zn", "O", "Zn", "O", "Zn", "O", "Zn", "O", "Zn", "O", "Zn", "O", "Zn", "O", "Zn", "O", "Zn", "O", "Zn", "O", "Zn", "O", "Zn", "O", "Zn", "O", "Zn", "O", "Zn", "O", "Zn", "O", "Zn", "O", "Zn", "Zn", "Zn", "Zn", "O", "O", "O", "O", "O", "O", "Zn", "Zn", "Zn", "O", "O", "Zn", "Zn", "Zn", "O", "O", "Zn", "Zn", "O", "O", "O", "Zn", "O", "O", "Zn", "Zn", "O", "Zn", "Pt", "Ge", "Ge", "Ge", "Pt", "Pt", "Pt", "Ge", "Ge", "Pt", "Pt", "Ge", "Pt", "Ge", "Ge", "Pt", "Pt", "Ge", "Ge", "Pt", "Pt", "Pt", "Pt", "Pt", "Pt", "Ge", "Ge", "Ge", "Ge", "Ge", "Ge", "Pt", "Pt", "Ge", "Ge", "Pt", "Pt", "Pt", "Pt", "Pt", "Pt", "Ge", "Ge", "Ge", "Ge"], "cartesian_positions_angstrom": [[1.05, 6.092, -14.389], [-4.128, 6.284, -14.272], [-2.606, 3.26, -14.191], [-7.804, 5.934, -14.093], [-1.61, 6.975, -14.108], [0.623, 3.674, -14.138], [-6.563, 9.574, -14.058], [-3.854, 8.741, -14.054], [-5.854, 5.682, -12.533], [-3.129, 4.936, -12.49], [-0.917, 3.374, -12.346], [-0.641, 0.91, -12.295], [-5.009, 3.342, -12.236], [-5.557, 8.08, -12.214], [-8.105, 7.36, -12.184], [-4.953, 8.58, -10.482], [-7.983, 5.42, -10.396], [-4.95, 3.148, -10.35], [-1.634, 5.155, -10.316], [-4.796, 5.288, -10.243], [1.662, 5.192, -10.251], [1.635, 3.242, -10.165], [-1.604, 3.186, -10.162], [-0.021, 5.802, -9.4], [-3.346, 7.838, -9.386], [-3.256, 2.541, -9.39], [-3.208, 5.877, -9.312], [-6.402, 5.873, -9.272], [0.104, 0.576, -9.28], [0.021, 2.552, -9.282], [-6.48, 7.865, -9.26], [-3.27, 8.457, -7.542], [-3.274, 3.211, -7.535], [-0.004, 5.207, -7.481], [-3.229, 5.187, -7.44], [-6.477, 5.212, -7.414], [-6.451, 8.465, -7.426], [-6.451, 10.449, -7.41], [-0.0, 3.235, -7.436], [1.609, 5.852, -6.558], [-1.616, 5.846, -6.551], [-4.839, 5.832, -6.527], [-8.076, 5.863, -6.504], [-1.643, 7.824, -6.563], [-1.647, 2.609, -6.547], [-8.096, 7.843, -6.506], [-4.839, 7.808, -6.509], [-1.616, 5.23, -4.661], [-1.626, 3.247, -4.688], [1.617, 5.241, -4.666], [1.622, 3.262, -4.66], [-4.857, 5.216, -4.643], [-4.863, 3.235, -4.704], [-8.098, 5.225, -4.637], [-4.852, 8.472, -4.673], [-3.239, 2.62, -3.74], [0.0, 5.866, -3.74], [0.0, 2.62, -3.74], [0.0, 0.64, -3.74], [-3.239, 7.846, -3.74], [-3.239, 5.866, -3.74], [-6.478, 7.846, -3.74], [-6.478, 5.866, -3.74], [0.0, 5.233, -1.87], [0.0, 3.253, -1.87], [0.0, 0.008, -1.87], [-6.478, 8.479, -1.87], [-3.239, 5.233, -1.87], [-3.239, 3.253, -1.87], [-6.478, 5.233, -1.87], [-3.239, 8.479, -1.87], [-1.619, 2.62, -0.935], [1.619, 5.866, -0.935], [1.619, 2.62, -0.935], [-8.097, 5.866, -0.935], [-4.858, 2.62, -0.935], [-1.619, 5.866, -0.935], [-4.858, 7.846, -0.935], [-4.858, 5.866, -0.935], [1.619, 5.233, 0.935], [1.619, 3.253, 0.935], [-8.097, 5.233, 0.935], [-4.858, 8.479, 0.935], [-1.619, 5.233, 0.935], [-1.619, 3.253, 0.935], [-4.858, 5.233, 0.935], [-4.858, 3.253, 0.935], [0.0, 2.62, 1.87], [0.0, 0.64, 1.87], [-6.478, 7.846, 1.87], [-6.478, 5.866, 1.87], [-3.239, 2.62, 1.87], [0.0, 5.866, 1.87], [-3.239, 7.846, 1.87], [-3.239, 5.866, 1.87], [0.0, 0.008, 3.74], [-6.478, 8.479, 3.74], [-6.478, 5.233, 3.74], [-3.239, 8.479, 3.74], [0.0, 5.233, 3.74], [0.0, 3.253, 3.74], [-3.239, 5.233, 3.74], [-3.239, 3.253, 3.74], [1.615, 2.633, 4.669], [-8.109, 5.879, 4.654], [-4.857, 7.838, 4.638], [-4.856, 5.864, 4.646], [-1.622, 2.621, 4.677], [1.618, 5.86, 4.702], [-4.85, 2.622, 4.673], [-1.611, 5.865, 4.672], [-4.841, 5.197, 6.483], [-1.569, 5.207, 6.51], [-8.166, 5.229, 6.494], [1.597, 5.234, 6.559], [-4.843, 8.481, 6.507], [1.575, 3.252, 6.56], [-1.63, 3.226, 6.576], [-4.8, 3.222, 6.572], [-6.505, 5.89, 7.299], [-3.208, 5.833, 7.384], [-6.467, 7.856, 7.388], [-3.227, 7.804, 7.408], [-0.028, 2.609, 7.515], [-0.023, 0.622, 7.546], [-0.003, 5.841, 7.562], [-3.212, 2.61, 7.592], [-6.472, 5.214, 9.091], [-3.194, 5.209, 9.225], [-3.226, 8.504, 9.242], [-6.476, 8.451, 9.276], [3.137, 5.181, 9.383], [-0.076, 5.187, 9.397], [-0.056, 3.177, 9.432], [-3.121, 3.24, 9.508], [-4.872, 5.992, 9.856], [-8.098, 7.758, 10.162], [-8.075, 5.68, 10.252], [-1.664, 6.058, 10.238], [-4.822, 7.91, 10.278], [-4.868, 2.921, 10.39], [1.534, 5.737, 10.467], [-1.563, 2.692, 10.755], [-4.65, 5.237, 11.899], [-7.297, 5.4, 11.973], [-2.251, 5.812, 12.021], [1.304, 4.758, 12.117], [-7.028, 7.888, 12.41], [-3.228, 8.313, 12.538], [-0.922, 4.02, 12.961], [-5.053, 7.208, 13.712], [0.922, 1.889, 13.801], [-5.596, 9.777, 13.82], [-1.419, 1.301, 13.68], [-4.211, 4.122, 13.925], [-0.993, 6.919, 13.923], [2.003, 4.805, 15.489], [-2.75, 7.229, 15.609], [-4.926, 5.718, 15.721], [-0.033, 3.2, 15.684], [-7.347, 5.104, 15.639], [-2.563, 2.358, 15.673], [-6.983, 7.681, 15.673], [-2.225, 4.819, 15.726], [-1.44, 1.053, 17.558], [-6.298, 3.669, 17.451], [-5.738, 9.814, 17.583], [-0.929, 7.097, 17.706], [-5.258, 7.397, 17.603], [-0.354, 4.722, 17.6], [1.081, 1.861, 17.557], [-3.818, 4.382, 17.622], [2.153, 4.738, 19.531], [-2.807, 7.34, 19.47], [-4.914, 5.762, 19.534], [-0.021, 3.13, 19.541], [-7.362, 5.029, 19.493], [-2.451, 2.41, 19.522], [-7.029, 7.56, 19.58], [-2.178, 4.945, 19.514], [-1.437, 1.063, 21.552], [-6.302, 3.65, 21.445], [-5.76, 9.741, 21.421], [-0.904, 7.111, 21.313], [-5.216, 7.326, 21.535], [-0.311, 4.708, 21.46], [1.054, 1.81, 21.522], [-3.865, 4.417, 21.441]]}, "structure_relaxed_in_r2scan": {"lattice_angstrom": [[3.239, 5.226, 0.0], [-9.716, 5.226, 0.0], [-3.163, -1.231, 37.431]], "species": ["Pt", "Ge", "Ge", "Ge", "Pt", "Ge", "Pt", "Pt", "Pt", "Pt", "Pt", "Ge", "Ge", "Ge", "Pt", "O", "Zn", "O", "Zn", "Zn", "Zn", "O", "O", "O", "Zn", "Zn", "O", "O", "O", "Zn", "Zn", "O", "O", "Zn", "Zn", "Zn", "O", "Zn", "O", "O", "O", "O", "O", "Zn", "Zn", "Zn", "Zn", "Zn", "O", "Zn", "O", "Zn", "O", "Zn", "O", "Zn", "O", "Zn", "O", "Zn", "O", "Zn", "O", "Zn", "O", "Zn", "O", "Zn", "O", "Zn", "O", "Zn", "O", "Zn", "O", "Zn", "O", "Zn", "O", "Zn", "O", "Zn", "O", "Zn", "O", "Zn", "O", "Zn", "O", "Zn", "O", "Zn", "O", "Zn", "O", "Zn", "O", "Zn", "O", "Zn", "O", "Zn", "O", "Zn", "O", "Zn", "O", "Zn", "O", "Zn", "O", "Zn", "Zn", "Zn", "Zn", "O", "O", "O", "O", "O", "O", "Zn", "Zn", "Zn", "O", "O", "Zn", "Zn", "Zn", "O", "O", "Zn", "Zn", "O", "O", "O", "Zn", "O", "O", "Zn", "Zn", "O", "Zn", "Pt", "Ge", "Ge", "Ge", "Pt", "Pt", "Pt", "Ge", "Ge", "Pt", "Pt", "Ge", "Pt", "Ge", "Ge", "Pt", "Pt", "Ge", "Ge", "Pt", "Pt", "Pt", "Pt", "Pt", "Pt", "Ge", "Ge", "Ge", "Ge", "Ge", "Ge", "Pt", "Pt", "Ge", "Ge", "Pt", "Pt", "Pt", "Pt", "Pt", "Pt", "Ge", "Ge", "Ge", "Ge"], "cartesian_positions_angstrom": [[1.02, 6.148, -14.344], [-4.153, 6.312, -14.271], [-2.583, 3.299, -14.203], [-7.823, 5.969, -14.088], [-1.694, 6.975, -14.103], [0.643, 3.712, -14.111], [-6.587, 9.618, -14.024], [-3.882, 8.772, -13.986], [-5.864, 5.704, -12.536], [-3.111, 4.966, -12.5], [-0.908, 3.392, -12.343], [-0.634, 0.932, -12.264], [-5.006, 3.394, -12.292], [-5.59, 8.1, -12.206], [-8.102, 7.392, -12.148], [-4.972, 8.598, -10.495], [-7.988, 5.452, -10.395], [-4.944, 3.17, -10.417], [-1.625, 5.165, -10.352], [-4.776, 5.336, -10.284], [1.676, 5.217, -10.226], [1.642, 3.268, -10.136], [-1.582, 3.202, -10.143], [-0.023, 5.822, -9.405], [-3.33, 7.861, -9.433], [-3.253, 2.562, -9.442], [-3.201, 5.902, -9.319], [-6.387, 5.879, -9.276], [0.12, 0.587, -9.25], [0.025, 2.565, -9.269], [-6.47, 7.867, -9.257], [-3.27, 8.461, -7.564], [-3.279, 3.217, -7.552], [-0.006, 5.219, -7.504], [-3.229, 5.193, -7.471], [-6.473, 5.217, -7.433], [-6.447, 8.465, -7.411], [-6.446, 10.446, -7.404], [0.003, 3.249, -7.411], [1.606, 5.86, -6.555], [-1.62, 5.85, -6.553], [-4.834, 5.832, -6.527], [-8.065, 5.865, -6.495], [-1.644, 7.827, -6.584], [-1.655, 2.618, -6.562], [-8.094, 7.842, -6.506], [-4.826, 7.805, -6.52], [-1.616, 5.23, -4.675], [-1.628, 3.247, -4.685], [1.615, 5.243, -4.677], [1.622, 3.265, -4.65], [-4.856, 5.214, -4.654], [-4.865, 3.233, -4.707], [-8.096, 5.22, -4.642], [-4.852, 8.469, -4.672], [-3.239, 2.62, -3.74], [0.0, 5.866, -3.74], [0.0, 2.62, -3.74], [0.0, 0.64, -3.74], [-3.239, 7.846, -3.74], [-3.239, 5.866, -3.74], [-6.478, 7.846, -3.74], [-6.478, 5.866, -3.74], [0.0, 5.233, -1.87], [0.0, 3.253, -1.87], [0.0, 0.008, -1.87], [-6.478, 8.479, -1.87], [-3.239, 5.233, -1.87], [-3.239, 3.253, -1.87], [-6.478, 5.233, -1.87], [-3.239, 8.479, -1.87], [-1.619, 2.62, -0.935], [1.619, 5.866, -0.935], [1.619, 2.62, -0.935], [-8.097, 5.866, -0.935], [-4.858, 2.62, -0.935], [-1.619, 5.866, -0.935], [-4.858, 7.846, -0.935], [-4.858, 5.866, -0.935], [1.619, 5.233, 0.935], [1.619, 3.253, 0.935], [-8.097, 5.233, 0.935], [-4.858, 8.479, 0.935], [-1.619, 5.233, 0.935], [-1.619, 3.253, 0.935], [-4.858, 5.233, 0.935], [-4.858, 3.253, 0.935], [0.0, 2.62, 1.87], [0.0, 0.64, 1.87], [-6.478, 7.846, 1.87], [-6.478, 5.866, 1.87], [-3.239, 2.62, 1.87], [0.0, 5.866, 1.87], [-3.239, 7.846, 1.87], [-3.239, 5.866, 1.87], [0.0, 0.008, 3.74], [-6.478, 8.479, 3.74], [-6.478, 5.233, 3.74], [-3.239, 8.479, 3.74], [0.0, 5.233, 3.74], [0.0, 3.253, 3.74], [-3.239, 5.233, 3.74], [-3.239, 3.253, 3.74], [1.615, 2.636, 4.688], [-8.11, 5.882, 4.653], [-4.858, 7.834, 4.647], [-4.856, 5.861, 4.645], [-1.622, 2.616, 4.691], [1.618, 5.854, 4.71], [-4.849, 2.617, 4.682], [-1.61, 5.86, 4.672], [-4.847, 5.193, 6.493], [-1.569, 5.196, 6.52], [-8.164, 5.231, 6.505], [1.599, 5.234, 6.585], [-4.85, 8.485, 6.502], [1.573, 3.252, 6.575], [-1.628, 3.214, 6.584], [-4.795, 3.218, 6.568], [-6.505, 5.898, 7.298], [-3.21, 5.828, 7.38], [-6.463, 7.862, 7.42], [-3.228, 7.799, 7.407], [-0.03, 2.606, 7.553], [-0.017, 0.616, 7.564], [-0.012, 5.83, 7.576], [-3.214, 2.6, 7.618], [-6.472, 5.236, 9.108], [-3.213, 5.217, 9.235], [-3.225, 8.523, 9.209], [-6.462, 8.45, 9.299], [3.158, 5.178, 9.421], [-0.112, 5.178, 9.429], [-0.065, 3.168, 9.462], [-3.127, 3.242, 9.511], [-4.876, 6.001, 9.882], [-8.094, 7.777, 10.203], [-8.055, 5.709, 10.28], [-1.694, 6.087, 10.246], [-4.788, 7.912, 10.295], [-4.884, 2.953, 10.391], [1.524, 5.725, 10.448], [-1.585, 2.677, 10.814], [-4.642, 5.181, 11.946], [-7.261, 5.418, 12.001], [-2.272, 5.813, 12.021], [1.314, 4.776, 12.109], [-7.013, 7.922, 12.445], [-3.264, 8.272, 12.484], [-0.911, 4.079, 12.949], [-5.058, 7.289, 13.809], [0.934, 1.879, 13.778], [-5.597, 9.812, 13.817], [-1.398, 1.366, 13.588], [-4.184, 4.127, 13.99], [-0.986, 6.906, 13.916], [1.95, 4.85, 15.421], [-2.804, 7.275, 15.538], [-4.989, 5.701, 15.752], [-0.045, 3.241, 15.603], [-7.38, 5.126, 15.661], [-2.519, 2.407, 15.619], [-6.999, 7.731, 15.665], [-2.23, 4.883, 15.725], [-1.371, 1.087, 17.484], [-6.251, 3.68, 17.435], [-5.732, 9.766, 17.592], [-0.895, 7.071, 17.594], [-5.218, 7.393, 17.604], [-0.32, 4.726, 17.549], [1.067, 1.861, 17.506], [-3.787, 4.367, 17.6], [2.096, 4.778, 19.466], [-2.816, 7.343, 19.392], [-4.991, 5.729, 19.476], [-0.057, 3.128, 19.47], [-7.399, 5.083, 19.454], [-2.468, 2.454, 19.411], [-7.037, 7.648, 19.514], [-2.179, 5.006, 19.452], [-1.375, 1.115, 21.438], [-6.226, 3.686, 21.346], [-5.746, 9.712, 21.353], [-0.866, 7.076, 21.183], [-5.143, 7.336, 21.42], [-0.284, 4.716, 21.374], [1.076, 1.814, 21.427], [-3.813, 4.387, 21.34]]}}], "notes_on_the_results": {"notes": ["at electron barriers under 0.37 eV the Fermi level is inside r²SCAN's own conduction band, whose electrons may hold the barrier up", "the search could add or remove atoms at the chemical potentials given, as if from a reservoir, and the interface energy includes what that gained; had the two crystals been their only source, with pure elements left over, the same cells would give 1.27 J/m², or less if those elements reacted in turn"]}, "run_times": ["structure search with the learned potential PET-MAD, 3 runs (178 to 190 atoms): 910 to 1,204 s each on 16 vCPUs (AMD EPYC).", "r²SCAN relaxation in our DFT code, 3 runs (178 to 190 atoms): 256 to 425 s each on 16 vCPUs (AMD EPYC).", "r²SCAN single point in our DFT code (190 atoms): 996 s on 16 vCPUs (Intel Xeon).", "r²SCAN single point in our DFT code, 2 runs (178 to 188 atoms): 137 to 214 s each on 16 vCPUs (AMD EPYC)."]}